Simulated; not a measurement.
{"formula": "K3PmEr2Te6", "space_group": "C2/m", "property": "refractive index and optical absorption", "method": {"name": "r²SCAN+rVV10 by independent particles, moved to HSE06's gap, without excitons, local fields, phonons or spin–orbit coupling", "program": "our DFT code", "known_error": "We have no test with 4f electrons held in the core, and in our tests on 54 other crystals with direct gaps over 1.2 eV, it missed the refractive index measured below the gap by 3% on average."}, "notes": ["If p, d or f levels of Te form a band edge, spin–orbit coupling mixes them, which can brighten a weak or forbidden transition, though not one that parity forbids, and can shrink the spread between polarisations. The 4f electrons of Pm and Er are held in the core, so every transition from or to them is missing, and the real crystal can absorb light below these onsets.", "The onsets share the error of HSE06's gap. In our tests on six semiconductors with 4f electrons in the core, HSE06's gap was narrower than the measured one, mostly an edge of absorption, by 0.35 eV on average and by up to 0.6.", "Coordinates of k are in the reciprocal axes of the conventional cell.", "The remaining notes are on the crystal's structure and ground state.", "Pm and Er are calculated as trivalent, with their 4f electrons held in the core, so those moments and levels are left out. Their PAW files are pslibrary's, regenerated with an added f projector that was set by agreement with VASP.", "The gap in r²SCAN+rVV10 is typically 20 to 30% too narrow, by our tests.", "With spin–orbit coupling a gap in r²SCAN+rVV10 is usually too narrow, so it needn't be nearer the real one than the gap without.", "The ground state's values with spin–orbit coupling are our DFT code's without it, plus the changes that VASP finds in r²SCAN, since our DFT code can't add it with our PAW files that hold 4f electrons in the core."], "caution": "Some of these results are doubtful; see the notes after them.", "structure": {"cell": {"a": 7.735, "b": 13.398, "c": 8.502, "beta": 107.67}, "sites": [["K", "2a", 0, 0, 0], ["K", "4g", 0, 0.3361, 0], ["Pm", "2d", 0, 0.5, 0.5], ["Er", "4h", 0, 0.1671, 0.5], ["Te", "4i", 0.2288, 0, 0.7112], ["Te", "8j", 0.2416, 0.3293, 0.7123]], "relaxed_in": "r²SCAN+rVV10", "starting_structure": "a calculated one from the Alexandria database"}, "values": {"refractive_index_at_long_wavelengths": 2.5, "electronic_permittivity": 6.23, "refractive_index_at_589_nm": 2.79, "refractive_index_at_589_nm_by_polarisation": {"perpendicular to the ab plane": 2.57, "along b": 2.89, "along a": 2.89}, "birefringence_at_long_wavelengths": 0.176, "birefringence_at_589_nm": 0.315, "abbe_number": null, "onset_of_direct_absorption_at_1_per_μm_eV": 2.86, "onset_above_band_gap_eV": 0.95, "onset_of_direct_absorption_at_10_per_μm_eV": 2.95, "direct_absorption_at_589_nm_per_μm": 0, "efficiency_of_an_ideal_solar_cell_0.5_μm_thick_by_direct_absorption_percent": 4.1}, "ground_state": {"method": "r²SCAN+rVV10", "program": "our DFT code", "energy_above_hull_meV_per_atom": 2, "magnetic_order_without_4f_moments": "none"}, "notes_on_the_results": {"notes": ["Every transition is moved up by 0.41 eV, which makes the least direct gap 2.59 eV, as in HSE06. The band gap in HSE06 is 1.91 eV, and without phonons nothing is absorbed between the two.", "The transition across r²SCAN+rVV10's least direct gap, at a point near k = (0, 0.84, 0), is forbidden or nearly so: its Kane energy 2|p|²/m is under 0.01 eV. The first transition at that point whose mean Kane energy is 1 eV or more lies 0.48 eV higher.", "Some polarisation reaches 1 per μm at 2.85 eV, and at 2.94 eV all of them do, a spread of 0.09 eV. The first polarisation lies along a and the last perpendicular to the ab plane, 88° apart.", "Up to 10 eV, the mean ε₂, smoothed by 0.1 eV, has peaks of 12 at 3.2 eV, 9.5 at 5.4 eV and 8.6 at 6.4 eV.", "The mean index rises by 0.3568 from 656 to 486 nm, for an Abbe number of 5.0, which doesn't count, since the crystal absorbs at or near those wavelengths.", "Sunlight (AM1.5G) offers 16.7 mA/cm² above the band gap of 1.91 eV, of which a film 500 nm thick on a mirror, with no reflection at its front, absorbs 2.8 by direct transitions. With only the radiative loss of a perfect absorber with that gap, a film's efficiency would be 4.1%. With so indirect a gap a real film also absorbs with a phonon's help, as silicon does, and could be far more efficient.", "Spin–orbit coupling, which is left out, narrows the least direct gap by an estimated 0.13 eV, and may move the onsets by as much.", "The remaining notes are on the crystal's structure and ground state.", "The ground state's band edges weren't searched for again with spin–orbit coupling, so its gap with that may be too wide."]}, "run_times": {"this_property": ["Our DFT code, HSE06 single point with band energies (12 atoms, 3×3×3 k-mesh, bands at 8 k-points): 3.5 min on 16 vCPUs (Intel Xeon).", "Our DFT code, r²SCAN+rVV10 single point with independent-particle optics (12 atoms, 45 k-points, 165 bands, k·p interpolation between the k-points): 2.5 min on 4 vCPUs (Intel Xeon).", "Our DFT code, r²SCAN+rVV10 single point with independent-particle optics (12 atoms, 45 k-points, 1 k-point for the optics, 40 empty bands): 58 s on 4 vCPUs (Intel Xeon).", "Together these used 70 vCPU-minutes."]}}